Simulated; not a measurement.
{"formula": "EuMo(PO4)2", "space_group": "P-1", "property": "Bader charges", "method": {"name": "r²SCAN+U (U = 2.7 eV on Mo), with Bader's analysis of the density", "program": "our DFT code", "known_error": "In our tests on over 100 crystals, our DFT code's and VASP's mean charges of an element differed by 0.01 e in the median, and by about 0.3 e at most, in perchlorates, where our DFT code's match a calculation with all the electrons."}, "notes": ["Sites are numbered by element in the order of the structure's list, and are given only where an element's atoms differ by 0.05 e or more.", "A Bader charge is not an oxidation state: in a salt it's usually smaller, and in an alloy it also counts how the atoms share the space.", "Our own script averages the atoms' charges, and gives any maximum of the density on a bond between two like atoms of a non-metal or metalloid to those atoms.", "Electrons between the atoms, as in an electride, count as an atom's unless the density has a maximum there.", "The remaining notes are on the crystal's structure and ground state.", "r²SCAN can make the volume of a compound of divalent Eu 5% too small. It also binds trivalent Eu too weakly, by about 0.6 eV for each Eu atom beyond its usual error, in our test against measurement.", "r²SCAN+U can choose the wrong magnetic order, or give one to a crystal that really has none."], "caution": "The crystal's structure or ground state is in some doubt; see the notes after the results.", "structure": {"cell": {"a": 4.843, "b": 7.312, "c": 8.788, "alpha": 91.27, "beta": 97.17, "gamma": 92.08}, "sites": [["Eu", "2i", 0.2359, 0.4863, 0.2264], ["Mo", "2i", 0.2652, 0.9891, 0.2641], ["P", "2i", 0.1928, 0.7646, 0.5711], ["P", "2i", 0.2989, 0.2211, 0.9379], ["O", "2i", 0.097, 0.218, 0.3711], ["O", "2i", 0.1039, 0.067, 0.8672], ["O", "2i", 0.1598, 0.7558, 0.3922], ["O", "2i", 0.1882, 0.4138, 0.9272], ["O", "2i", 0.316, 0.5896, 0.6336], ["O", "2i", 0.3584, 0.9438, 0.6177], ["O", "2i", 0.3643, 0.1908, 0.1127], ["O", "2i", 0.4302, 0.7784, 0.1393]], "relaxed_in": "r²SCAN+U (U = 2.7 eV on Mo)", "starting_structure": "a calculated one, made by putting other elements into a structure from the Materials Project or the Crystallography Open Database and relaxing it with the learned potential PET-OMat"}, "values": {"mean_charges_e": {"Eu": 2.07, "Mo": 2.25, "P": 3.88, "O": -1.51}, "charges_of_unlike_sites_e": {"O1": -1.51, "O2": -1.48, "O3": -1.51, "O4": -1.56, "O5": -1.56, "O6": -1.47, "O7": -1.5, "O8": -1.51}, "mean_basin_volumes_Å3": {"Eu": 16.9, "Mo": 11.7, "P": 2.8, "O": 14.9}}, "ground_state": {"method": "r²SCAN+U", "program": "our DFT code", "energy_above_hull_meV_per_atom": 8, "magnetic_order": "ferromagnetic"}, "notes_on_the_results": {"notes": ["The remaining notes are on the crystal's structure and ground state.", "The crystal's relaxation began in space group C2/m with 12 atoms in the primitive cell, and didn't keep that symmetry.", "The crystal lies 8 meV per atom above another structure of this formula, one built by analogy with a form of SrTiP₂O₈, in space group C2/c.", "Its Eu has a moment of about 6 μB, which marks it as trivalent, or nearly so. The real trivalent ion has no moment in its ground state, since its orbital moment, which is left out here, cancels its spin. r²SCAN+U also puts its one empty majority-spin 4f level at or just above the Fermi level, which closes any real gap or makes it far too narrow.", "The ground state's Fermi level lies about 0.2 eV below a gap of about 3.1 eV, with 2 holes between them for every 24 atoms. r²SCAN puts europium's filled 4f states too high, which often closes a gap, and then makes its magnetic order unreliable. In that functional the crystal's electrons nearly fill whole bands, so the real one may well be a semiconductor."]}, "run_times": {"this_property": ["Our DFT code, r²SCAN+U single point with Bader charges, with its SCF unconverged (48 atoms, 256 k-points, spin-polarised): 32 min on 32 vCPUs (AMD EPYC).", "Our DFT code, r²SCAN+U single point with Bader charges, out of memory (48 atoms, 256 k-points, spin-polarised): 7 s on 32 vCPUs (AMD EPYC).", "Our DFT code, r²SCAN+U single point with Bader charges (48 atoms, 256 k-points, spin-polarised): 40 min on 32 vCPUs (AMD EPYC).", "Together these used 38 vCPU-hours."]}}